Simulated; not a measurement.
{"series": "Ions by the loss of NCO from As(NCO)X2, in the gas", "what_changes": "the ligand X", "about": "These values are gathered from the members' own records, and the series may have further members that aren't given here. A pair of members is compared in the methods that have both. The methods disagree on it if two put it in opposite orders, each by more than any stated margin, and it's otherwise too close to tell if one is within that margin. Signs are counted likewise. A percentage is null where the mean size is within the margin. Agreement between methods doesn't show that they're right.", "quantities": [{"quantity": "the threshold at 0 K of dissociative attachment, with the electron on what is lost, in eV", "methods_and_checks": ["A threshold is the least energy that an electron has to bring for the parts at rest, with no barrier or resonance calculated, and a negative one means that the step gives out energy. Single points in PySCF, in a triple-zeta basis with diffuse functions (quadruple zeta for CCSD(T)), on ωB97X-D3(BJ) structures, with a shared spin–orbit shift and, unless the value is vertical, zero-point energy. A member may never have been made. Each ion has the lowest form that any start reached. Other isomers weren't searched for, and may lie lower. Thresholds of attachment aren't checked against measurements."], "members": [{"member": "e⁻ + AsH2(NCO) → AsH2 + NCO⁻ (X = H)", "ωB97M-V": -0.34, "PBE0-D3(BJ)": -0.25, "r²SCAN-D4": -0.31, "B2GP-PLYP-D3(BJ)": -0.33, "CCSD(T)": -0.41}, {"member": "e⁻ + AsMe2(NCO) → AsMe2 + NCO⁻ (X = Me)", "ωB97M-V": 0.0, "PBE0-D3(BJ)": 0.07, "r²SCAN-D4": 0.02, "B2GP-PLYP-D3(BJ)": 0.02, "CCSD(T)": -0.04}, {"member": "e⁻ + AsCl2(NCO) → AsCl2 + NCO⁻ (X = Cl)", "ωB97M-V": -0.26, "PBE0-D3(BJ)": -0.19, "r²SCAN-D4": -0.21, "B2GP-PLYP-D3(BJ)": -0.24, "CCSD(T)": -0.29}], "agreement": {"margin": 0.05, "all methods": {"on_each_member's_sign": {"agree": 2, "disagree": 0, "too_close_to_tell": 1}, "on_each_pair's_order": {"agree": 3, "disagree": 0}}, "PBE0-D3(BJ) against ωB97M-V": {"on_each_member's_sign": {"agree": 2, "disagree": 0, "too_close_to_tell": 1}, "on_each_pair's_order": {"agree": 3, "disagree": 0}, "mean_difference": 0.0767, "mean_absolute_difference_as_percent_of_the_mean_size": 38.3, "mean_absolute_difference_in_changes_between_members_as_percent_of_their_mean_size": 5.9}, "r²SCAN-D4 against ωB97M-V": {"on_each_member's_sign": {"agree": 2, "disagree": 0, "too_close_to_tell": 1}, "on_each_pair's_order": {"agree": 3, "disagree": 0}, "mean_difference": 0.0333, "mean_absolute_difference_as_percent_of_the_mean_size": 16.7, "mean_absolute_difference_in_changes_between_members_as_percent_of_their_mean_size": 8.8}, "B2GP-PLYP-D3(BJ) against ωB97M-V": {"on_each_member's_sign": {"agree": 2, "disagree": 0, "too_close_to_tell": 1}, "on_each_pair's_order": {"agree": 3, "disagree": 0}, "mean_difference": 0.0167, "mean_absolute_difference_as_percent_of_the_mean_size": 8.3, "mean_absolute_difference_in_changes_between_members_as_percent_of_their_mean_size": 2.9}, "CCSD(T) against ωB97M-V": {"on_each_member's_sign": {"agree": 2, "disagree": 0, "too_close_to_tell": 1}, "on_each_pair's_order": {"agree": 3, "disagree": 0}, "mean_difference": -0.0467, "mean_absolute_difference_as_percent_of_the_mean_size": 23.3, "mean_absolute_difference_in_changes_between_members_as_percent_of_their_mean_size": 11.8}}}, {"quantity": "the threshold at 0 K of dissociative ionisation, in eV", "methods_and_checks": ["A threshold is the least energy that an electron has to bring for the parts at rest, with no barrier or resonance calculated, and a negative one means that the step gives out energy. Single points in PySCF, in a triple-zeta basis with diffuse functions (quadruple zeta for CCSD(T)), on ωB97X-D3(BJ) structures, with a shared spin–orbit shift and, unless the value is vertical, zero-point energy. A member may never have been made. Each ion has the lowest form that any start reached. Other isomers weren't searched for, and may lie lower. The check that follows covers only the members that are marked as within it. On 16 measured thresholds of dissociative ionisation (of halomethanes, three hydrides and three carbonyls), ωB97M-V is off by a mean of 0.25 eV (2.1%), which passes the limit of 3% that was set beforehand, as do its trends."], "members": [{"member": "e⁻ + AsH2(NCO) → AsH2⁺ + NCO + 2 e⁻ (X = H)", "ωB97M-V": 12.45, "PBE0-D3(BJ)": 12.66, "r²SCAN-D4": 12.71, "B2GP-PLYP-D3(BJ)": 12.62, "CCSD(T)": 12.52}, {"member": "e⁻ + AsMe2(NCO) → AsMe2⁺ + NCO + 2 e⁻ (X = Me)", "ωB97M-V": 11.25, "PBE0-D3(BJ)": 11.34, "r²SCAN-D4": 11.32, "B2GP-PLYP-D3(BJ)": 11.44, "CCSD(T)": 11.4}, {"member": "e⁻ + AsCl2(NCO) → AsCl2⁺ + NCO + 2 e⁻ (X = Cl)", "ωB97M-V": 11.83, "PBE0-D3(BJ)": 11.89, "r²SCAN-D4": 11.8, "B2GP-PLYP-D3(BJ)": 11.96, "CCSD(T)": 11.9}], "agreement": {"margin": 0.05, "all methods": {"on_each_member's_sign": {"agree": 3, "disagree": 0}, "on_each_pair's_order": {"agree": 3, "disagree": 0}}, "PBE0-D3(BJ) against ωB97M-V": {"on_each_member's_sign": {"agree": 3, "disagree": 0}, "on_each_pair's_order": {"agree": 3, "disagree": 0}, "mean_difference": 0.12, "mean_absolute_difference_as_percent_of_the_mean_size": 1.0, "mean_absolute_difference_in_changes_between_members_as_percent_of_their_mean_size": 12.5}, "r²SCAN-D4 against ωB97M-V": {"on_each_member's_sign": {"agree": 3, "disagree": 0}, "on_each_pair's_order": {"agree": 3, "disagree": 0}, "mean_difference": 0.1, "mean_absolute_difference_as_percent_of_the_mean_size": 1.0, "mean_absolute_difference_in_changes_between_members_as_percent_of_their_mean_size": 24.2}, "B2GP-PLYP-D3(BJ) against ωB97M-V": {"on_each_member's_sign": {"agree": 3, "disagree": 0}, "on_each_pair's_order": {"agree": 3, "disagree": 0}, "mean_difference": 0.163, "mean_absolute_difference_as_percent_of_the_mean_size": 1.4, "mean_absolute_difference_in_changes_between_members_as_percent_of_their_mean_size": 5.0}, "CCSD(T) against ωB97M-V": {"on_each_member's_sign": {"agree": 3, "disagree": 0}, "on_each_pair's_order": {"agree": 3, "disagree": 0}, "mean_difference": 0.0967, "mean_absolute_difference_as_percent_of_the_mean_size": 0.8, "mean_absolute_difference_in_changes_between_members_as_percent_of_their_mean_size": 6.7}}}, {"quantity": "the threshold at 0 K of dissociative attachment, with the electron on what remains, in eV", "methods_and_checks": ["A threshold is the least energy that an electron has to bring for the parts at rest, with no barrier or resonance calculated, and a negative one means that the step gives out energy. Single points in PySCF, in a triple-zeta basis with diffuse functions (quadruple zeta for CCSD(T)), on ωB97X-D3(BJ) structures, with a shared spin–orbit shift and, unless the value is vertical, zero-point energy. A member may never have been made. Each ion has the lowest form that any start reached. Other isomers weren't searched for, and may lie lower. Thresholds of attachment aren't checked against measurements."], "members": [{"member": "e⁻ + AsH2(NCO) → AsH2⁻ + NCO (X = H)", "ωB97M-V": 1.95, "PBE0-D3(BJ)": 2.0, "r²SCAN-D4": 1.88, "B2GP-PLYP-D3(BJ)": 2.14, "CCSD(T)": 1.95}, {"member": "e⁻ + AsMe2(NCO) → AsMe2⁻ + NCO (X = Me)", "ωB97M-V": 2.84, "PBE0-D3(BJ)": 2.91, "r²SCAN-D4": 2.8, "B2GP-PLYP-D3(BJ)": 3.01, "CCSD(T)": 2.83}, {"member": "e⁻ + AsCl2(NCO) → AsCl2⁻ + NCO (X = Cl)", "note": "The methods disagree on the spin of AsCl2⁻: the triplet is lower in r²SCAN-D4, by up to 0.04 eV. The relaxed AsCl2⁻ is taken as the singlet in every method.", "ωB97M-V": 1.46, "PBE0-D3(BJ)": 1.56, "r²SCAN-D4": 1.53, "B2GP-PLYP-D3(BJ)": 1.65, "CCSD(T)": 1.5}], "agreement": {"margin": 0.05, "all methods": {"on_each_member's_sign": {"agree": 3, "disagree": 0}, "on_each_pair's_order": {"agree": 3, "disagree": 0}}, "PBE0-D3(BJ) against ωB97M-V": {"on_each_member's_sign": {"agree": 3, "disagree": 0}, "on_each_pair's_order": {"agree": 3, "disagree": 0}, "mean_difference": 0.0733, "mean_absolute_difference_as_percent_of_the_mean_size": 3.5, "mean_absolute_difference_in_changes_between_members_as_percent_of_their_mean_size": 3.6}, "r²SCAN-D4 against ωB97M-V": {"on_each_member's_sign": {"agree": 3, "disagree": 0}, "on_each_pair's_order": {"agree": 3, "disagree": 0}, "mean_difference": -0.0133, "mean_absolute_difference_as_percent_of_the_mean_size": 2.9, "mean_absolute_difference_in_changes_between_members_as_percent_of_their_mean_size": 10.1}, "B2GP-PLYP-D3(BJ) against ωB97M-V": {"on_each_member's_sign": {"agree": 3, "disagree": 0}, "on_each_pair's_order": {"agree": 3, "disagree": 0}, "mean_difference": 0.183, "mean_absolute_difference_as_percent_of_the_mean_size": 8.8, "mean_absolute_difference_in_changes_between_members_as_percent_of_their_mean_size": 1.4}, "CCSD(T) against ωB97M-V": {"on_each_member's_sign": {"agree": 3, "disagree": 0}, "on_each_pair's_order": {"agree": 3, "disagree": 0}, "mean_difference": 0.01, "mean_absolute_difference_as_percent_of_the_mean_size": 0.8, "mean_absolute_difference_in_changes_between_members_as_percent_of_their_mean_size": 3.6}}}]}